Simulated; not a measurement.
{"formula": "Mg5Sn2", "space_group": "Cmcm", "property": "orbital make-up of the electronic states", "method": {"name": "r²SCAN, with Löwdin's projections of the states", "program": "our DFT code", "known_error": "In our tests on 61 crystals, our DFT code and VASP agreed within 0.05 eV on a centre and 1 point on a share nine times in ten, but another choice of orbitals often changes a share by 10 to 60% of itself, and typically moves a centre by 0.1 eV, or by 0.3 for an early metal's d and 0.7 for a metal's p."}, "notes": ["Our DFT code projects the states on free atoms' orbitals, made orthogonal by Löwdin's method, and our own script averages over energy, so counts and shares are approximate.", "A shell's centre is the mean energy of the middle 80% of its filled states, over all its element's atoms, and its marks are the means around their 10% and 90% points. Its count includes its share of the bonds, so a formally empty shell has one too.", "Energies are from the Fermi level, and states are counted down to −17 eV. A shell may have gaps between its marks, so its centre is a mean and needn't be a level. Weight in a distant band can pull a mark far out, and the centre too.", "Densities of states are of both spins, and are converged to about 5%, except beside narrow peaks and in dips. Those at the Fermi level are averaged over about 0.1 eV, so beside a steep edge they take in its tail.", "These states are calculated without spin–orbit coupling, which would split Sn 5p."], "caution": "Some of these results are doubtful; see the notes after them.", "values": {"filled_shells": {"Sn 5s": {"electrons_per_atom": 1.8, "centre_eV": -7.43, "lower_mark_eV": -8.7, "upper_mark_eV": -3.4}, "Sn 5p": {"electrons_per_atom": 4.2, "centre_eV": -2.34, "lower_mark_eV": -4.5, "upper_mark_eV": -0.6}}, "states_at_the_fermi_level_per_eV_per_atom": 0.35, "mean_states_per_eV_per_atom_in_ranges_from_the_fermi_level": {"−1.5 to 0 eV": 0.4, "−0.3 to 0 eV": 0.36, "0 to 0.3 eV": 0.31, "0 to 1.5 eV": 0.3}, "shares_at_the_fermi_level_percent": {"Sn 5p": 54, "Sn 5s": 2, "the rest": 44}, "states_at_the_fermi_level_per_eV_per_atom_of_its_element": {"Sn 5s": 0.022, "Sn 5p": 0.67}}, "structure": {"cell": {"a": 4.418, "b": 34.01, "c": 4.428}, "sites": [["Mg", "4c", 0, 0.0341, 0.25], ["Mg", "4c", 0, 0.25, 0.25], ["Mg", "4c", 0, 0.4645, 0.25], ["Mg", "4c", 0, 0.677, 0.25], ["Mg", "4c", 0, 0.8922, 0.25], ["Sn", "4c", 0, 0.5927, 0.25], ["Sn", "4c", 0, 0.807, 0.25]], "relaxed_in": "r²SCAN", "starting_structure": "a calculated one from the Alexandria database"}, "ground_state": {"method": "r²SCAN", "program": "our DFT code", "energy_above_hull_meV_per_atom": 85, "magnetic_order": "none"}, "notes_on_the_results": {"notes": ["Within 1.5 eV of the Fermi level the density of states, per eV and atom and averaged over about 0.1 eV, is highest (0.47) at −1.45 eV. Within 1.5 eV of the Fermi level it is lowest (0.27) at +1.20 eV.", "The rest of the states lies in shells that aren't named, such as most elements' outer s, or in no orbital, as between the atoms. At the Fermi level it is so large that the named shells are a poor description. Most metals' empty p shells aren't projected on, so their neighbours' counts and shares take in part of that weight."]}, "run_times": {"this_property": ["Our DFT code, r²SCAN single point with density of states (14 atoms, 8×8×8 k-mesh, 15×15×15 k-mesh for the density of states): 3.5 min on 16 vCPUs (Intel Xeon)."]}}